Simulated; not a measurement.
{"formula": "Cu3ZnW4O16", "space_group": "P1", "property": "band gap", "method": {"name": "HSE06, without phonons or spin–orbit coupling, but for the values that name the coupling", "program": "dft", "known_error": "In our tests on nine magnetic oxides of copper, HSE06's gap was always wider than the measured one, by 1.4 eV on average."}, "notes": ["Excitations within a partly filled d shell can absorb light far below this gap.", "That is with the moments along c, and is only an estimate, since a magnet's band edges may be other states in the two methods.", "The remaining notes are on the crystal's structure and ground state.", "r²SCAN can choose the wrong magnetic order, or give one to a crystal that really has none."], "structure": {"cell": {"a": 4.697, "b": 4.877, "c": 11.68, "alpha": 88.34, "beta": 83.64, "gamma": 87.63}, "sites": [["Cu", "1a", 0, 0, 0], ["Cu", "1a", 0.0041, 0.4908, 0.8417], ["Cu", "1a", 0.9867, 0.9935, 0.5019], ["Zn", "1a", 0.9829, 0.4792, 0.3288], ["W", "1a", 0.47, 0.4955, 0.5837], ["W", "1a", 0.4933, 0.5085, 0.0843], ["W", "1a", 0.5155, 0.9894, 0.7581], ["W", "1a", 0.512, -0.0034, 0.2609], ["O", "1a", 0.2338, 0.1486, 0.8623], ["O", "1a", 0.2319, 0.145, 0.3643], ["O", "1a", 0.2355, 0.664, 0.4923], ["O", "1a", 0.2566, 0.6777, 0.995], ["O", "1a", 0.2733, 0.1885, 0.6268], ["O", "1a", 0.279, 0.6717, 0.7306], ["O", "1a", 0.2887, 0.6858, 0.2293], ["O", "1a", 0.2923, 0.2024, 0.1276], ["O", "1a", 0.7112, 0.2966, 0.7184], ["O", "1a", 0.7045, 0.8136, 0.6119], ["O", "1a", 0.7223, 0.3092, 0.2225], ["O", "1a", 0.7252, 0.822, 0.1136], ["O", "1a", 0.7442, 0.8271, 0.3512], ["O", "1a", 0.7503, 0.8153, 0.8476], ["O", "1a", 0.7537, 0.3349, 0.4844], ["O", "1a", 0.7716, 0.3439, 0.9823]], "relaxed_in": "r²SCAN", "starting_structure": "a calculated one from the Materials Project"}, "values": {"band_gap_eV": 3.39, "gap_type": null, "least_direct_gap_eV": null, "band_gap_with_spin_orbit_eV": 3.38, "sizes_of_the_largest_moments_within_atomic_spheres_μB": {"Cu": 0.78}}, "ground_state": {"method": "r²SCAN", "program": "dft", "energy_above_hull_meV_per_atom": 7, "band_gap_eV": 1.08, "band_gap_with_spin_orbit_eV": 1.08, "magnetic_order": "antiferromagnetic"}, "notes_on_the_results": {"notes": ["Whether the gap is direct is left open, since the calculated cell, of 48 atoms, is nearly 4 copies of a smaller one, whose bands it folds together.", "The gap with spin–orbit coupling is HSE06's, less the 0.01 eV that the coupling takes from the gap in r²SCAN on this structure."]}, "run_times": {"this_property": ["HSE06 single point with band energies (48 atoms, 20 k-points, bands at 8 k-points, spin-polarised): 3.6 min on 32 vCPUs (AMD EPYC)."]}}